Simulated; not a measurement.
{"formula": "EuPt4In", "space_group": "F-43m", "property": "surface energy and work function", "of": {"face": "(1 0 0)", "termination": "half a plane of In, with 2 Pt at 0.96 Å beneath it as cut"}, "method": {"name": "r²SCAN on a slab", "program": "dft", "known_error": "In our r²SCAN tests on four faces of Fe and Ni, work functions were 0.25 to 1.0 eV too low, and Fe's mean surface energy matched measurement; other magnets' are untested."}, "notes": ["The slab was started in the crystal's magnetic order, and no other was tried at the face.", "The surface stress is rough: in our test on one face of a metal, it went from 0.8 to 1.9 N/m with the mesh and the thickness.", "The moments are sizes, for each element's outermost atoms, however deep those lie. Each is within a sphere whose radius is about 0.4 of its atom's shortest bond, so a change in that bond at the face changes the value by that alone.", "The cut leaves half of one plane on each side, and a face that ends in a whole plane can have very different values.", "The cut breaks 20.6 Pt–In (3.17 Å), 13.7 Eu–Pt (3.17 Å), 13.7 Pt–Pt (2.71 Å) and 6.9 Eu–In (3.31 Å) bonds per nm², for the two new faces together.", "The slab is bare and stoichiometric. A learned potential (PET-OMat) chose its cut and starting positions, from which r²SCAN relaxed it. A reconstruction may have been missed, and no other thickness was tried.", "The values leave out spin–orbit coupling.", "The remaining notes are on the crystal's structure and ground state.", "r²SCAN puts Eu's filled 4f levels too high, which narrows the gap of a compound of divalent Eu or closes it, and its volume can be 5% too small. It also binds trivalent Eu too weakly, by about 0.6 eV for each Eu atom beyond its usual error, in our test against measurement.", "r²SCAN can choose the wrong magnetic order in a metal."], "caution": "The crystal's structure or ground state is in some doubt; see the notes after the results.", "structure": {"cell": {"a": 7.64}, "sites": [["Eu", "4a", 0, 0, 0], ["Pt", "16e", 0.6244, 0.6244, 0.6244], ["In", "4c", 0.25, 0.25, 0.25]], "relaxed_in": "r²SCAN", "starting_structure": "a calculated one from the Materials Project", "slab": {"atoms": 36, "thickness_A": 11.5, "surface_cell": {"a": 7.64, "b": 7.64, "gamma": 90.0}}}, "values": {"surface_energy_J_per_m2": 1.43, "work_function_eV": 4.58, "tensile_surface_stress_averaged_over_directions_N_per_m": 1.3, "outer_atoms_move_out_from_slab_middle_A": {"In": -0.25}, "moment_within_spheres_of_topmost_atoms_μB": {"Eu": 6.66}, "their_moment_within_spheres_in_the_crystal_μB": {"Eu": 6.67}}, "ground_state": {"method": "r²SCAN", "program": "dft", "energy_above_hull_meV_per_atom": 13, "magnetic_order": "ferromagnetic"}, "notes_on_the_results": {"notes": ["Another cut of this face gives 1.53 J/m², as the mean of its two sides.", "Another cut of this face gives 1.33 J/m².", "The remaining notes are on the crystal's structure and ground state.", "Spin–orbit coupling takes the ground state's density of states at the Fermi level from 0.58 to 0.85 per eV per atom. So large a change may come from a sharp peak, and is then unreliable."]}, "run_times": {"this_property": ["The learned potential PET-OMat, first guess at the structure, which DFT may not use (6 atoms): 7 s on 4 vCPUs (AMD EPYC).", "The learned potential PET-OMat, screening and relaxations of candidate slabs, 3 runs (at most 96 atoms): from 45 s (1 face) to 2.2 min (7 faces) on 16 vCPUs (AMD EPYC), summing to 3.8 min.", "r²SCAN relaxation in a fixed cell, 7 runs (spin-polarised, cell with vacuum): from 40 s (18 atoms, 49 k-points, 4 steps) to 3.4 min (36 atoms, 25 k-points, 6 steps) on 16 vCPUs (Intel Xeon), summing to 16 min.", "r²SCAN single point, 9 runs (spin-polarised): from 50 s (18 atoms, 100 k-points, cell with vacuum) to 6.0 min (12 atoms, 900 k-points) on 16 vCPUs (Intel Xeon), summing to 30 min.", "r²SCAN single point, 3 runs (6 atoms, spin-polarised): from 2.3 min (1,500 k-points) to 3.1 min (1,920 k-points) on 4 vCPUs (Intel Xeon), summing to 7.9 min.", "Together these used 14 vCPU-hours.", "These runs were for 7 cuts of its faces together."]}}